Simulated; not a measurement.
{"formula": "Cr2Ta2O11", "space_group": "R-3m", "property": "phonon spectrum", "method": {"name": "harmonic phonons by finite displacements in r²SCAN+rVV10", "program": "Our DFT code for the forces and phonopy 4.13 for the dynamical matrices, with our own scripts for the force constants, their interpolation and the sums", "known_error": "In our tests of r²SCAN, 11 of 136 crystals with a measured structure had an imaginary mode, and in 7 crystals whose lowest mode was at 20i to 73i cm⁻¹, VASP's lay within 9 cm⁻¹ of it. Those tests had phonopy's usual interpolation, and not this one, which hasn't been tested against measurement. It's least sure for the softest sound waves, which it can make too stiff or too soft, above all in layers, chains or molecules."}, "notes": ["The force constants are from frozen waves at 4 distinct wavevectors, on a superlattice that is at least 11 Å across.", "The LO–TO splitting is from Born charges and ε∞ found by perturbation theory in our DFT code with r²SCAN.", "The optical frequencies at Γ are without the shift of the longitudinal modes.", "The zone's boundary is listed only where a wave doubles the cell.", "A negative frequency is an imaginary one.", "Wavevectors q are in the reciprocal axes of the conventional cell.", "The values leave out spin–orbit coupling.", "The remaining notes are on the crystal's structure and ground state.", "The gap in r²SCAN+rVV10 is typically 20 to 30% too narrow, by our tests."], "caution": "Some of these results are doubtful; see the notes after them.", "values": {"has_imaginary_modes": true, "most_imaginary_frequency_cm-1": -55, "most_imaginary_at": "q = (0, 0, 3/2)", "highest_frequency_cm-1": 1102, "optical_frequencies_at_gamma_cm-1": [-29, -29, 34, 91, 91, 115, 115, 142, 174, 175, 187, 187, 189, 189, 218, 232, 232, 279, 286, 286, 335, 340, 340, 382, 382, 390, 396, 420, 420, 433, 433, 639, 639, 796, 796, 807, 807, 866, 994, 1046, 1066, 1091], "highest_longitudinal_frequency_at_gamma_cm-1": 1102, "frequencies_at_zone_boundary_cm-1": {"q = (0, 0, 3/2)": [-55, -55, 31, 36, 42, 42, 92, 92, 118, 118, 140, 165, 173, 173, 176, 208, 208, 230, 230, 254, 275, 275, 277, 350, 350, 374, 381, 381, 392, 395, 417, 417, 434, 434, 639, 639, 800, 800, 804, 804, 970, 995, 1059, 1075, 1101], "q = (1/2, 0, 1/2)": [-35, 56, 68, 76, 101, 125, 133, 134, 143, 152, 175, 184, 190, 204, 208, 210, 231, 245, 253, 276, 277, 282, 288, 315, 319, 321, 346, 367, 368, 392, 415, 419, 421, 427, 646, 718, 763, 809, 813, 937, 943, 1048, 1055, 1061, 1075], "q = (0, 1/2, 1)": [-25, 52, 57, 77, 102, 127, 128, 132, 138, 155, 184, 192, 196, 197, 199, 214, 231, 246, 257, 275, 277, 280, 282, 317, 320, 320, 352, 358, 362, 398, 410, 417, 426, 431, 645, 715, 758, 809, 812, 935, 948, 1038, 1059, 1071, 1071]}, "dispersion_cm-1": {"(ζ, 0, 0)": {"ζ = 0": [-29, -26, 0, 0, 0, 34, 91, 91, 115, 142, 174, 175, 187, 187, 189, 189, 218, 232, 232, 243, 279, 286, 325, 335, 340, 340, 382, 383, 390, 396, 420, 425, 433, 433, 639, 704, 796, 807, 807, 866, 994, 1012, 1046, 1066, 1091], "ζ = 3/4*": [-18, 6, 47, 67, 76, 89, 116, 124, 140, 158, 170, 176, 185, 192, 194, 208, 216, 223, 234, 263, 269, 274, 312, 313, 336, 359, 363, 366, 382, 395, 416, 418, 430, 438, 643, 705, 780, 804, 808, 866, 970, 1015, 1061, 1074, 1086], "ζ = 1*": [-50, -50, 27, 35, 35, 36, 92, 92, 117, 117, 141, 167, 175, 175, 176, 204, 204, 230, 230, 253, 278, 278, 278, 348, 348, 375, 381, 381, 392, 395, 418, 418, 434, 434, 639, 639, 799, 799, 805, 805, 971, 995, 1060, 1074, 1101], "ζ = 3/2": [-25, 52, 57, 77, 102, 127, 128, 132, 138, 155, 184, 192, 196, 197, 199, 214, 231, 246, 257, 275, 277, 280, 282, 317, 320, 320, 352, 358, 362, 398, 410, 417, 426, 431, 645, 715, 758, 809, 812, 935, 948, 1038, 1059, 1071, 1071]}, "(ζ, ζ, 0)": {"ζ = 0": [-29, -26, 0, 0, 0, 34, 91, 91, 115, 142, 174, 175, 187, 187, 189, 189, 218, 232, 232, 243, 279, 286, 325, 335, 340, 340, 382, 383, 390, 396, 420, 425, 433, 433, 639, 704, 796, 807, 807, 866, 994, 1012, 1046, 1066, 1091], "ζ = 1/3*": [60, 64, 84, 108, 115, 128, 131, 143, 146, 169, 180, 192, 195, 201, 210, 225, 226, 251, 253, 257, 266, 272, 273, 319, 324, 324, 350, 354, 359, 392, 408, 422, 423, 430, 639, 738, 741, 815, 816, 942, 947, 1050, 1058, 1060, 1063], "ζ = 1/2": [-25, 52, 57, 77, 102, 127, 128, 132, 138, 155, 184, 192, 196, 197, 199, 214, 231, 246, 257, 275, 277, 280, 282, 317, 320, 320, 352, 358, 362, 398, 410, 417, 426, 431, 645, 715, 758, 809, 812, 935, 948, 1038, 1059, 1071, 1071]}, "(0, 0, ζ)": {"ζ = 0": [-29, -29, 0, 0, 0, 34, 91, 91, 115, 115, 142, 174, 175, 187, 187, 189, 189, 232, 232, 248, 279, 286, 286, 340, 340, 376, 382, 382, 390, 396, 420, 420, 433, 433, 639, 639, 796, 796, 807, 807, 973, 994, 1066, 1066, 1102], "ζ = 3/4*": [-44, -44, 22, 28, 28, 35, 92, 92, 116, 116, 141, 169, 175, 177, 177, 201, 201, 231, 231, 251, 278, 280, 280, 345, 345, 375, 381, 381, 391, 395, 419, 419, 434, 434, 639, 639, 798, 798, 806, 806, 971, 995, 1061, 1072, 1102], "ζ = 3/2": [-55, -55, 31, 36, 42, 42, 92, 92, 118, 118, 140, 165, 173, 173, 176, 208, 208, 230, 230, 254, 275, 275, 277, 350, 350, 374, 381, 381, 392, 395, 417, 417, 434, 434, 639, 639, 800, 800, 804, 804, 970, 995, 1059, 1075, 1101]}}, "density_of_states": {"bin_width_cm-1": 100, "percent_of_modes": [10, 21, 19, 16, 9, 0, 3, 4, 5, 4, 9, 0], "percent_imaginary": 1.2}, "mean_frequency_cm-1": null, "zero_point_energy_meV_per_atom": null, "vibrational_entropy_J_per_K_mol_atoms": null, "isochoric_heat_capacity_J_per_K_mol_atoms": null}, "structure": {"cell": {"a": 5.527, "c": 23.794}, "sites": [["Cr", "6c", 0, 0, 0.3815], ["Ta", "6c", 0, 0, 0.1236], ["O", "6c", 0, 0, 0.3157], ["O", "9d", 0.5, 0, 0.5], ["O", "18h", 0.1645, 0.8355, 0.5957]], "relaxed_in": "r²SCAN+rVV10", "starting_structure": "a calculated one from the Open Quantum Materials Database"}, "ground_state": {"method": "r²SCAN+rVV10", "program": "our DFT code", "energy_above_hull_meV_per_atom": 0, "magnetic_order": "none"}, "notes_on_the_results": {"notes": ["For the interpolation, each force constant, apart from the dipoles' part, which is summed by Ewald's method, is shared among its pair's periodic images, with weights that fall as the seventh power of their distance, and the shares are then adjusted to meet Born and Huang's conditions of rotational invariance and zero stress. That leaves the modes at the superlattice's own wavevectors as they were calculated.", "There are imaginary modes at 4 of the 4 wavevectors that were calculated. The lowest calculated mode is 55i cm⁻¹ at q = (0, 0, 3/2). It has 93% of its kinetic energy on O. O moves furthest. So the crystal would distort at 0 K, unless zero-point motion prevents it. Heat can make such a structure stable, which harmonic phonons can't show.", "The sums over the modes don't count as values, since they need every mode to be real. With every imaginary mode, which is 1.2% of all, taken as a real one of the same size, the sums over the zone give a mean frequency of 398 cm⁻¹, a zero-point energy of 74.1 meV per atom, and at 298 K an entropy of 21.4 and a heat capacity of 18.2 J/(K·mol of atoms). The lowest gap in the spectrum runs from 398 to 408 cm⁻¹.", "The dispersion's lines are in the reciprocal axes of the conventional cell, and run from Γ up to the wave that doubles the primitive cell. A point with * is interpolated, which is least sure for the lowest branches, and can make a real mode imaginary, or an imaginary one real. At ζ = 0 the longitudinal modes have their shift for that direction."]}, "run_times": {"this_property": ["Our DFT code, r²SCAN+rVV10 single point (15 atoms, 128 k-points): 13 s on 4 vCPUs (AMD EPYC).", "Our DFT code, r²SCAN+rVV10 single point, 49 runs: from 11 s (15 atoms, 128 k-points) to 33 s (30 atoms, 64 k-points) on 16 vCPUs (AMD EPYC), summing to 18 min.", "Our DFT code, r²SCAN DFPT permittivity and Born charges with their ground state (15 atoms, 108 k-points, further k-points of its own for the field's response): 14 s on 16 vCPUs (AMD EPYC).", "phonopy, phonon spectrum and thermal properties from given force constants (15 atoms): 11 s on 4 vCPUs (Intel Xeon).", "phonopy, phonon spectrum and thermal properties from given force constants (15 atoms): 25 s on 1 vCPU (Intel Xeon).", "phonopy, phonon density of states from given force constants (15 atoms): 9 s on 1 vCPU (Intel Xeon).", "phonopy, phonon dispersion from given force constants (15 atoms): 1 s on 1 vCPU (Intel Xeon).", "Together these used 5.0 vCPU-hours."]}}